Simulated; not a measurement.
{"formula": "LaSi5", "space_group": "C2/m", "property": "surface energy and work function", "of": {"face": "(0 0 1)", "terminations": ["La, with Si at 0.40 Å beneath it as cut", "Si, with Si at 0.10 Å and Si at 0.54 Å beneath it as cut"]}, "method": {"name": "r²SCAN on a slab", "program": "dft", "known_error": "In our r²SCAN tests, work functions were 0.2 eV too low on average and up to 0.7 (37 faces of 16 crystals), and five elements' mean surface energies within 21% of measurement; compounds' are untested."}, "notes": ["The surface stress is rough: in our test on one face of a metal, it went from 0.8 to 1.9 N/m with the mesh and the thickness.", "The cut breaks 17.0 La–Si (3.17 to 3.24 Å) and 3.4 Si–Si (2.38 Å) bonds per nm², besides 3.4 La–Si (3.70 Å) contacts, for the two new faces together.", "The slab's two sides differ, so its energy and stress are their means, and any pair of numbers is in the order of the terminations.", "The slab is bare and stoichiometric. A learned potential (PET-OMat) chose its cut and starting positions, from which r²SCAN relaxed it, with its middle held. A reconstruction may have been missed, and no other thickness was tried."], "values": {"mean_surface_energy_J_per_m2": 0.94, "work_function_eV": [2.97, 5.07], "mean_tensile_surface_stress_averaged_over_directions_N_per_m": 0.3, "outer_atoms_move_out_from_slab_middle_A": [{"La": -0.74}, {"Si": 0.05}]}, "structure": {"cell": {"a": 15.022, "b": 3.919, "c": 8.913, "beta": 106.36}, "sites": [["La", "4i", 0.0788, 0, 0.2565], ["Si", "4i", 0.1389, 0, 0.6967], ["Si", "4i", 0.1682, 0, -0.0262], ["Si", "4i", 0.261, 0, 0.5798], ["Si", "4i", 0.4314, 0, 0.0374], ["Si", "4i", 0.4517, 0, 0.3722]], "relaxed_in": "r²SCAN", "starting_structure": "a calculated one from the Materials Project", "slab": {"atoms": 24, "thickness_A": 17.1, "surface_cell": {"a": 3.92, "b": 7.76, "gamma": 104.6}}}, "ground_state": {"method": "r²SCAN", "program": "dft", "energy_above_hull_meV_per_atom": 187, "magnetic_order": "none"}, "run_times": {"this_property": ["The learned potential PET-OMat, first guess at the structure, which DFT may not use (12 atoms): 15 s on 4 vCPUs (AMD EPYC).", "The learned potential PET-OMat, screening and relaxations of candidate slabs, 3 runs (at most 112 atoms): from 58 s (1 face) to 5.9 min (14 faces) on 16 vCPUs, summing to 8.0 min.", "r²SCAN relaxation in a fixed cell, 3 runs (cell with vacuum): from 47 s (24 atoms, 50 k-points, 8 steps) to 2.5 min (24 atoms, 50 k-points, 9 steps) on 16 vCPUs, summing to 4.4 min.", "r²SCAN single point, 6 runs: from 13 s (12 atoms, 784 k-points) to 67 s (12 atoms, 952 k-points) on 16 vCPUs, summing to 3.2 min.", "Together these used 4.2 vCPU-hours.", "These runs were for 3 cuts of its faces together."]}}